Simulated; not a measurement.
{"formula": "Mg2SnO4", "space_group": "P4_122", "property": "core-level shift in X-ray photoemission", "of": {"line": "O 1s", "reference": "IrO₂, in space group 136"}, "method": {"name": "r²SCAN without spin–orbit coupling, with a core electron taken out of one atom in a supercell of 56 atoms, and the valence electrons relaxed (ΔSCF). Our own script subtracts the reference crystal's result", "program": "VASP 6.6.1, with our DFT code and pydefect 0.10.1 for a charged supercell's images", "known_error": "In our tests on 16 lines of oxides with a gap, 11 shifts were 0.4 to 1.5 eV above the measured ones, by 1.1 on average, and the others, which were Ti's and those of the narrow-gap Bi₂O₂Se, were up to 0.8 below them."}, "notes": ["The hole leaves the supercell charged. The screening part includes a correction of +0.73 eV for its periodic images, with the electrons' permittivity of 3.3 that our DFT code gives in r²SCAN.", "Counted from the valence band's top, as the known error's measurements of such crystals are too, a shift tells as much of that top as of the atom's charge. Counted from the Fermi level, as most spectra are, the line would lie higher by up to that top's real distance from the conduction band. The top is r²SCAN's, whose error differs between kinds of state, so a small shift between two crystals with unlike tops may be the functional's.", "The sites of O are numbered as the structure lists them, and a value without a site is the mean over its atoms.", "A positive shift is a higher binding energy than the reference's. The initial-state part is from the level's depth in the ground state, and the screening part is positive where the hole is screened less well than in the reference. Satellites, vibrations and surfaces are left out.", "The level's depth is from the crystal's own cell, and the screening part from two runs of the supercell with the same settings, with the hole and without. There the hole's atom is a species of its own, and the others may have softer PAW files.", "The reference was calculated at its measured structure.", "The remaining notes are on the crystal's structure and ground state.", "The gap in r²SCAN is typically 20 to 30% too narrow, by our tests."], "structure": {"cell": {"a": 6.113, "c": 8.635}, "sites": [["Mg", "4a", 0, 0.2326, 0], ["Mg", "4c", 0.251, 0.251, 0.375], ["Sn", "4b", 0.5, 0.2343, 0], ["O", "8d", 0.0132, 0.2532, 0.7578], ["O", "8d", 0.2552, 0.4782, 0.9905]], "relaxed_in": "r²SCAN", "starting_structure": "a calculated one from the Alexandria database"}, "values": {"binding_energy_from_the_valence_band_top_eV": 528.0, "binding_energy_shift_eV": -2.0, "initial_state_part_eV": -4.07, "screening_part_eV": 2.08, "binding_energy_from_the_valence_band_top_by_site_eV": {"O1": 527.78, "O2": 528.22}, "binding_energy_shift_by_site_eV": {"O1": -2.22, "O2": -1.78}, "initial_state_part_by_site_eV": {"O1": -4.41, "O2": -3.74}, "screening_part_by_site_eV": {"O1": 2.19, "O2": 1.96}, "counted_from": "the valence band's top", "reference_counted_from": "the Fermi level"}, "ground_state": {"method": "r²SCAN", "program": "our DFT code", "energy_above_hull_meV_per_atom": 0, "magnetic_order": "none"}, "run_times": {"this_property": ["Our DFT code, r²SCAN DFPT permittivity and Born charges with their ground state (28 atoms, 36 k-points, further k-points of its own for the field's response): 17 s on 16 vCPUs (AMD EPYC).", "pydefect, image-charge correction: 3 s on 4 vCPUs (AMD EPYC).", "Its runs, timed or not, include those on its reference."]}}